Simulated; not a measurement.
{"formula": "ScAuZn4", "space_group": "P6/mmm", "property": "Bader charges", "method": {"name": "r²SCAN, with Bader's analysis of the density", "program": "our DFT code", "known_error": "In our tests on over 100 crystals, our DFT code's and VASP's mean charges of an element differed by 0.01 e in the median, and by about 0.3 e at most, in perchlorates, where our DFT code's match a calculation with all the electrons."}, "notes": ["A Bader charge is not an oxidation state: in a salt it's usually smaller, and in an alloy it also counts how the atoms share the space.", "Our own script averages the atoms' charges, and gives any maximum of the density on a bond between two like atoms of a non-metal or metalloid to those atoms.", "Electrons between the atoms, as in an electride, count as an atom's unless the density has a maximum there.", "The values leave out spin–orbit coupling."], "values": {"mean_charges_e": {"Sc": 1.52, "Au": -1.04, "Zn": -0.12}, "mean_basin_volumes_Å3": {"Sc": 11.1, "Au": 22.6, "Zn": 15.3}}, "structure": {"cell": {"a": 4.348, "c": 5.805}, "sites": [["Sc", "1a", 0, 0, 0], ["Au", "1b", 0, 0, 0.5], ["Zn", "4h", "1/3", "2/3", 0.255]], "relaxed_in": "r²SCAN", "starting_structure": "a calculated one from the Alexandria database"}, "ground_state": {"method": "r²SCAN", "program": "our DFT code", "energy_above_hull_meV_per_atom": 40, "magnetic_order": "none"}, "run_times": {"this_property": ["Our DFT code, r²SCAN single point with Bader charges (6 atoms, 1,296 k-points): 16 s on 4 vCPUs (AMD EPYC)."]}}